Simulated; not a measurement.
{"formula": "Mg5Pd2", "space_group": "P6_3/mmc", "property": "dilute substitutional solute", "of": {"solute": "Cu"}, "method": {"name": "r²SCAN supercell, relaxed in a fixed cell and corrected for its strain", "program": "dft", "known_error": "In pure non-magnetic metals, plain r²SCAN missed 22 measured heats of solution by 0.13 eV on average and up to 0.5, 32 changes of volume by 0.6 Å³ and up to 3.8, with transition metals' the worst, and 18 bindings with a vacancy by 0.07 eV and up to 0.2, and all three heats at saturation were 0.3 to 0.7 eV too high; no compound was checked."}, "notes": ["One atom of Cu took the place of one of Pd or Mg in a supercell of 84 atoms that repeats every 11.9 Å, and the atoms were relaxed in the fixed cell. Each of five unlike sites was calculated.", "An element's sites are numbered in the order in which the structure lists them."], "caution": "The crystal's structure or ground state is in some doubt; see the notes after the results.", "values": {"replaces": "Pd", "site": ["Pd", "2c", "1/3", "2/3", 0.25], "heat_of_solution_from_its_element_eV": -0.11, "chemical_potential_of_the_replaced_atom_for_that_heat_from_its_element_eV": -1.46, "heat_of_solution_at_saturation_eV": 0.06, "change_of_volume_Å3_per_solute_atom": -2.4}, "structure": {"cell": {"a": 8.667, "c": 8.125}, "sites": [["Mg", "2a", 0, 0, 0], ["Mg", "6h", 0.5403, 0.0806, 0.25], ["Mg", "12k", 0.1931, 0.3862, 0.0627], ["Pd", "2c", "1/3", "2/3", 0.25], ["Pd", "6h", 0.8772, 0.7544, 0.25]], "relaxed_in": "r²SCAN", "starting_structure": "a measured one from the Crystallography Open Database"}, "ground_state": {"method": "r²SCAN", "program": "dft", "energy_above_hull_meV_per_atom": 0, "magnetic_order": "none"}, "notes_on_the_results": {"notes": ["Its heat of solution on Pd1 is −0.11 eV, counted from fcc Cu (space group Fm-3m), so dissolving it gives off heat. That is for the growth of the host that favours the solute most, with a chemical potential, counted from the element at 0 K, of −1.46 eV for Pd, in equilibrium with solid Mg₂₆Pd₇ (structure by analogy). The heat would be 0.01 eV on Pd2, 0.23 eV on Mg1, 0.59 eV on Mg3 and 0.78 eV on Mg2, in the growth that favours each. So those differences needn't be site preferences. The Cu prefers the site of Pd1 to that of Mg1 by 0.38 eV where the host is grown poorest in Pd, and the site of Pd1 to that of Mg1 by 0.25 eV where it is poorest in Mg. At saturation the heat on Pd1 is 0.06 eV, with chemical potentials, counted from the elements at 0 K, of −0.17 eV for Cu and −1.46 eV for Pd, in equilibrium with solid Mg₂₆Pd₇ (structure by analogy) and solid Mg₈PdCu₃ (structure by analogy). That heat depends on how stable solid Mg₂₆Pd₇ and solid Mg₈PdCu₃ really are, for which only a predicted structure was used. The higher the heat at saturation, the less dissolves.", "With the Cu on Pd1, relaxing moves the nearest atoms: 9 Mg by 0.02 Å inwards. The Cu stays on the site, and as nearest neighbours has 9 Mg at 2.58 to 3.10 Å. By the cell's stress and the host's bulk modulus, each atom of Cu would shrink the crystal by 2.4 Å³, or 12% of a mean atom's volume. The Cu has next to no moment.", "On Pd2 the Cu would change the volume by −1.0 Å³, and has 10 Mg at 2.71 to 2.97 Å and 2 Pd at 3.09 Å. On Mg1 it would change the volume by −9.7 Å³, and has 6 Pd at 2.72 Å and 6 Mg at 2.79 Å. On Mg3 it would change the volume by −8.6 Å³, and has 4 Pd at 2.55 to 2.84 Å and 6 Mg at 2.70 to 3.04 Å. On Mg2 it would change the volume by −8.9 Å³, and has 3 Pd at 2.72 to 3.18 Å and 10 Mg at 2.99 to 3.21 Å.", "No site between the atoms was calculated. Each cell was relaxed again after the Cu had been pushed 0.3 Å off its place, so that no symmetry could hold it. That gained no more than 0.02 eV. A lower form may still have been missed. Zero-point motion and the entropy of vibrations are left out.", "The remaining notes are on the crystal's structure and ground state.", "Learned potentials relaxed some other structures of this formula and put them higher, and DFT didn't calculate them, so one may still be lower."]}, "run_times": {"this_property": ["Choice of a supercell: 1 s on 16 vCPUs (Intel Xeon).", "r²SCAN single point, 13 runs: from 17 s (28 atoms, 324 k-points) to 4.8 min (84 atoms, 108 k-points) on 16 vCPUs, summing to 29 min.", "r²SCAN relaxation in a fixed cell, 15 runs (84 atoms, 3×3×3 k-mesh): from 37 s (4 steps) to 2.5 min (5 steps) on 16 vCPUs (AMD EPYC), summing to 26 min.", "Together these used 15 vCPU-hours.", "Its runs, timed or not, include those on the perfect crystal, but not any shared ones behind its elements' energies and its competing phases."]}}